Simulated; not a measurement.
{"formula": "Mg5In2Al", "space_group": "I4/mmm", "property": "Bader charges", "method": {"name": "r²SCAN, with Bader's analysis of the density", "program": "our DFT code", "known_error": "In our tests on over 100 crystals, our DFT code's and VASP's mean charges of an element differed by 0.01 e in the median, and by about 0.3 e at most, in perchlorates, where our DFT code's match a calculation with all the electrons."}, "notes": ["Sites are numbered by element in the order of the structure's list, and are given only where an element's atoms differ by 0.05 e or more.", "A Bader charge is not an oxidation state: in a salt it's usually smaller, and in an alloy it also counts how the atoms share the space.", "Our own script averages the atoms' charges, and gives any maximum of the density on a bond between two like atoms of a non-metal or metalloid to those atoms.", "Electrons between the atoms, as in an electride, count as an atom's unless the density has a maximum there."], "values": {"mean_charges_e": {"Mg": 1.28, "In": -1.3, "Al": -3.8}, "charges_of_unlike_sites_e": {"Mg1": 1.13, "Mg2": 1.32}, "mean_basin_volumes_Å3": {"Mg": 9.3, "In": 35.6, "Al": 56.3}}, "structure": {"cell": {"a": 4.471, "c": 17.389}, "sites": [["Mg", "2a", 0, 0, 0], ["Mg", "8g", 0, 0.5, 0.1209], ["In", "4e", 0, 0, 0.2483], ["Al", "2b", 0, 0, 0.5]], "relaxed_in": "r²SCAN", "starting_structure": "a calculated one from the Alexandria database"}, "ground_state": {"method": "r²SCAN", "program": "our DFT code", "energy_above_hull_meV_per_atom": 47, "magnetic_order": "none"}, "run_times": {"this_property": ["Our DFT code, r²SCAN single point with Bader charges (8 atoms, 512 k-points): 19 s on 4 vCPUs (AMD EPYC)."]}}